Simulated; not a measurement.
{"formula": "CaZnOS", "space_group": "P6_3mc", "property": "lattice thermal conductivity", "of": {"temperature_K": 300}, "method": {"name": "the phonons' Boltzmann equation with three-phonon, four-phonon and isotope scattering, and wave-like tunnelling between branches, on forces from r²SCAN", "program": "The DFT code, phono3py 4.13 and FourPhonon 1.3, with our own scripts for the force constants", "known_error": "In our test of r²SCAN near 300 K on 44 crystals that are bonded in three dimensions, it lay typically 13% above single crystals' measured values and 50% above polycrystals', and one in ten was off by a factor of 2."}, "notes": ["The crystal is taken as perfectly ordered, and any mixing of its elements on one kind of site, as in a solid solution, would usually lower the conductivity, and greatly if their masses differ widely.", "The conductivity is a mean over directions, for the perfect lattice as it is at 0 K, whether or not that survives to this temperature.", "The force constants were fitted to the forces in 108 randomly displaced supercells, with Born charges found by perturbation theory with r²SCAN.", "The strongest bonds set the cubic forces' share, which says little of a loosely held atom.", "The carriers' medians are weighted by the heat that each mode carries, and that of the free path needn't be the product of the other two. These medians follow whichever modes still carry the heat, so more scattering can raise them.", "Branches are counted from the lowest at each wavevector.", "The phonons' mesh has 1,445 wavevectors, and a listed mode's share of the heat is that of all its equivalent wavevectors together. The modes nearest Γ also stand for the longer waves that the mesh misses, so their shares, and those of the lowest frequencies, depend on the mesh.", "Tunnelling between branches is in the conductivity, and is left out of the shares of the heat and of the medians.", "The grains' walls are taken to scatter every phonon. The values by axis within one grain have the bulk crystal's tunnelling.", "Wavevectors q are in the reciprocal axes of the conventional cell.", "The remaining notes are on the crystal's structure and ground state.", "The gap in r²SCAN is typically 20 to 30% too narrow, by our tests."], "values": {"conductivity_W_per_m_K": 7.1, "conductivity_by_axis_W_per_m_K": {"a": 7.6, "b": 7.6, "c": 6.0}, "isotopically_pure_conductivity_W_per_m_K": 7.2, "conductivity_in_100_nm_grains_W_per_m_K": 4.8, "conductivity_by_axis_within_one_100_nm_grain_W_per_m_K": {"a": 5.5, "b": 5.5, "c": 3.2}, "frequency_below_which_heat_is_carried_in_100_nm_grains_cm-1": {"50%": 97, "90%": 266}, "percent_of_heat_by_the_lowest_three_branches_in_100_nm_grains": 43, "lattice_thermal_diffusivity_mm2_per_s": 3.4, "isochoric_heat_capacity_MJ_per_m3_K": 2.08, "heat_carriers": {"median_free_path_nm": 24, "median_speed_km_per_s": 3.0, "median_lifetime_ps": 8.3, "percent_of_heat_capacity_that_carries_half_the_heat": 1.8}, "frequency_below_which_heat_is_carried_cm-1": {"50%": 70, "90%": 210}, "percent_of_heat_by_frequency_cm-1": {"0 to 50": 38, "50 to 100": 28, "100 to 150": 14, "150 to 200": 9, "200 to 250": 3, "250 to 300": 4, "over 300": 4}, "percent_of_heat_by_branch": {"1": 24, "2": 17, "3": 18, "4": 4, "5": 7, "6": 2, "7 to 24": 28}, "modes_that_carry_the_most_heat": [{"branch": 1, "at": "q = (1/17, 0, 1/5)", "equivalent_wavevectors": 12, "frequency_cm-1": 25, "speed_km_per_s": 3.2, "lifetime_ps": 130, "percent_of_heat": 7.2}, {"branch": 1, "at": "q = (1/17, 0, 0)", "equivalent_wavevectors": 6, "frequency_cm-1": 19, "speed_km_per_s": 3.1, "lifetime_ps": 140, "percent_of_heat": 4.2}, {"branch": 3, "at": "q = (1/17, 0, 0)", "equivalent_wavevectors": 6, "frequency_cm-1": 36, "speed_km_per_s": 5.9, "lifetime_ps": 36, "percent_of_heat": 3.9}, {"branch": 3, "at": "q = (1/17, 0, 1/5)", "equivalent_wavevectors": 12, "frequency_cm-1": 49, "speed_km_per_s": 5.7, "lifetime_ps": 21, "percent_of_heat": 3.8}, {"branch": 3, "at": "q = (0, 0, 1/5)", "equivalent_wavevectors": 2, "frequency_cm-1": 33, "speed_km_per_s": 5.5, "lifetime_ps": 83, "percent_of_heat": 2.9}, {"branch": 2, "at": "q = (1/17, 0, 1/5)", "equivalent_wavevectors": 12, "frequency_cm-1": 27, "speed_km_per_s": 3.1, "lifetime_ps": 40, "percent_of_heat": 2.1}, {"branch": 2, "at": "q = (1/17, 0, 0)", "equivalent_wavevectors": 6, "frequency_cm-1": 19, "speed_km_per_s": 3.2, "lifetime_ps": 64, "percent_of_heat": 2.1}, {"branch": 1, "at": "q = (1/17, 1/17, 2/5)", "equivalent_wavevectors": 12, "frequency_cm-1": 46, "speed_km_per_s": 2.9, "lifetime_ps": 30, "percent_of_heat": 1.1}], "heat_capacity_weighted_anharmonic_linewidth_percent_of_frequency": 1.7, "cubic_forces_at_classical_thermal_displacements_percent_of_harmonic": 21, "four_phonon_percent_of_heat_carrying_phonons_scattering": 9, "tunnelling_percent_of_conductivity": 2}, "structure": {"cell": {"a": 3.75, "c": 11.333}, "sites": [["Ca", "2b", "1/3", "2/3", 0], ["Zn", "2a", 0, 0, 0.229], ["O", "2a", 0, 0, 0.0616], ["S", "2b", "1/3", "2/3", 0.3107]], "relaxed_in": "r²SCAN", "starting_structure": "a calculated one from the Materials Project"}, "ground_state": {"method": "r²SCAN", "program": "dft", "energy_above_hull_meV_per_atom": 5, "magnetic_order": "none"}, "notes_on_the_results": {"notes": ["The conductivity would be 10% higher without four-phonon scattering, and 3% lower in the relaxation-time approximation.", "Our own correction for the longest sound waves, which phono3py's mesh samples poorly, gives 11% of the conductivity.", "By the fitted force constants, the lowest optical mode at Γ is 71 cm⁻¹, moving the atoms mostly perpendicular to c, with 67% of its kinetic energy on Zn and 23% on S; and the lowest mode of the waves that double the cell, at A, is 44 cm⁻¹, moving the atoms mostly perpendicular to c, with 48% of its kinetic energy on Zn, 23% on Ca and 20% on S.", "A separate calculation of its harmonic spectrum, by frozen waves, found no imaginary mode at its own wavevectors."]}, "run_times": {"this_property": ["Drawing of randomly displaced supercells: 1 s on 4 vCPUs (Intel Xeon).", "r²SCAN single point, 110 runs: from 6 s (24 atoms, 2×2×2 k-mesh) to 26 s (40 atoms, 8 k-points) on 4 vCPUs (AMD EPYC), summing to 22 min.", "r²SCAN single point, 2 runs (40 atoms, 12 k-points): 14 s each on 16 vCPUs (AMD EPYC).", "r²SCAN DFPT permittivity and Born charges with their ground state (8 atoms, 72 k-points, further k-points of its own for the field's response): 20 s on 4 vCPUs (AMD EPYC).", "phono3py and FourPhonon, phonon Boltzmann transport with three-phonon scattering and randomly sampled four-phonon processes, after a fit of force constants to given forces (8 atoms, 1,445 three-phonon q-points): 2.8 min on 16 vCPUs (AMD EPYC).", "Together these used 2.4 vCPU-hours."]}}